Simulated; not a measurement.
{"formula": "CsUVO6", "space_group": "P2_1/c", "property": "refractive index and optical absorption", "method": {"name": "r²SCAN by independent particles, moved to HSE06's gap, without excitons, local fields, phonons or spin–orbit coupling", "program": "dft", "known_error": "In our tests on 54 crystals with direct gaps over 1.2 eV, it missed the refractive index measured below the gap by 3% on average, while Abbe numbers were about a quarter too high, and absorption near the edge was often only half the measured."}, "notes": ["The onsets share the error of HSE06's gap.", "The remaining notes are on the crystal's structure and ground state.", "Where empty 5f levels set the gap, that in r²SCAN can be far narrower than a hybrid functional's, and we haven't tested it against measurement.", "With spin–orbit coupling a gap in r²SCAN is usually too narrow, so it needn't be nearer the real one than the gap without."], "caution": "Some of these results are doubtful; see the notes after them.", "structure": {"cell": {"a": 7.443, "b": 8.424, "c": 10.529, "beta": 105.81}, "sites": [["Cs", "4e", 0.0378, 0.2306, 0.3641], ["U", "4e", 0.4873, 0.021, 0.1806], ["V", "4e", 0.3963, 0.6481, 0.9439], ["O", "4e", 0.1762, 0.6327, 0.9301], ["O", "4e", 0.2403, 0.0639, 0.1236], ["O", "4e", 0.2667, 0.023, 0.7613], ["O", "4e", 0.4234, 0.7091, 0.7841], ["O", "4e", 0.466, 0.0595, 0.3938], ["O", "4e", 0.4682, 0.6566, 0.5055]], "relaxed_in": "r²SCAN", "starting_structure": "a measured one from the Crystallography Open Database"}, "values": {"refractive_index_at_long_wavelengths": 1.93, "electronic_permittivity": 3.71, "refractive_index_at_589_nm": 1.98, "refractive_index_at_589_nm_by_polarisation": {"nearly perpendicular to the ab plane": 1.97, "along b": 1.98, "at 6° from a": 2.0}, "birefringence_at_long_wavelengths": 0.056, "birefringence_at_589_nm": 0.037, "abbe_number": 22, "onset_of_direct_absorption_at_1_per_μm_eV": 3.92, "onset_above_band_gap_eV": 0.01, "onset_of_direct_absorption_at_10_per_μm_eV": 4.2, "direct_absorption_at_589_nm_per_μm": 0, "efficiency_of_an_ideal_solar_cell_0.5_μm_thick_by_direct_absorption_percent": 0.1}, "measured": ["Measured: refractive index 2.49 (at 589 nm, middle principal value, synthetic anhydrous analogue of margaritasite).", "Measured: refractive index 2.79 (at 589 nm, greatest principal value, synthetic anhydrous analogue of margaritasite)."], "ground_state": {"method": "r²SCAN", "program": "dft", "energy_above_hull_meV_per_atom": 0, "magnetic_order": "none"}, "notes_on_the_results": {"notes": ["Every transition is moved up by 1.49 eV, which makes the least direct gap 3.92 eV, as in HSE06. That is also its band gap, to within 0.02 eV.", "The transition across r²SCAN's least direct gap, at Γ, is weak: its Kane energy 2|p|²/m is 0.12 eV, as a mean over polarisations. No transition at that point up to 3.0 eV higher has a mean Kane energy of 1 eV.", "Some polarisation reaches 1 per μm at 3.92 eV, and at 4.39 eV all of them do, a spread of 0.48 eV. The first polarisation lies at 7° from c and the last perpendicular to the bc plane, 83° apart.", "Up to 11 eV, the mean ε₂, smoothed by 0.1 eV, has peaks of 3.1 at 4.9 eV, 2.8 at 6.3 eV, 3.9 at 8.5 eV and 3.1 at 9.5 eV.", "With an empty 5f shell, the real absorption can begin far under HSE06's gap. UO₃'s begins about 1 eV under it (Wei et al., Chem. Sci. 16, 6744, 2025), and uranyl salts absorb from 2.5 eV (Skrodzki et al., Sci. Rep. 8, 11629, 2018), though our HSE06 gives UO₂F₂ a gap of 5.0 eV. If p, d or f levels of uranium form a band edge, spin–orbit coupling mixes them, which can brighten a weak or forbidden transition, though not one that parity forbids, and can shrink the spread between polarisations. r²SCAN misplaces the f levels of uranium, so the transitions from or to them are unreliable.", "Spin–orbit coupling, which is left out, narrows the least direct gap by 0.26 eV, and may move the onsets by as much.", "A uranyl group also absorbs light from about 2.5 eV (Skrodzki et al., 2018, Sci. Rep. 8, 11629), by an excitation within the group, which a band gap leaves out.", "The remaining notes are on the crystal's structure and ground state.", "Learned potentials relaxed some other structures of this formula and put them higher, and DFT didn't calculate them, so one may still be lower.", "The ground state's band edges weren't searched for again with spin–orbit coupling, so its gap with that may be too wide."]}, "run_times": {"this_property": ["HSE06 single point with band energies (36 atoms, 18 k-points, bands at 6 k-points): 6.0 min on 32 vCPUs (AMD EPYC).", "r²SCAN single point with independent-particle optics (36 atoms, 30 k-points, 338 bands, k·p interpolation between the k-points): 77 s on 16 vCPUs (AMD EPYC).", "r²SCAN single point with independent-particle optics (36 atoms, 30 k-points, 1 k-point for the optics, 123 empty bands): 39 s on 16 vCPUs (AMD EPYC).", "Together these used 3.7 vCPU-hours."]}}